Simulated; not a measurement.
{"material": "amorphous SiO₂/largely crystalline HfO₂ with an oxide layer of 50% Ge and 50% Sr, at 3.6×10¹⁴ cations/cm²", "family": "thinner and thicker dipole layers between amorphous silica and largely crystalline hafnia", "design": {"dopant": "Sr", "codopant": "Ge", "share": 50, "cations": 4}, "added_cations_1e14_per_cm2": {"Ge": 1.81, "Sr": 1.81}, "method": "Learned potentials made this structure. NEP89 quenched the two films, and PET-MAD relaxed them, and then, with every mass set to 25 u, melted the middle of the stack at 5000 K, held it at 3200 K for 4.5 ps, cooled it to 1400 K in 9 ps and then to 100 K, and relaxed it. r²SCAN at 500 eV (PAW, Γ point, dipole correction) then relaxed it for up to 12 steps, towards 0.12 eV/Å. Atoms tagged 0 stayed where the potentials put them, and those tagged 2 moved as one body. The undoped stacks' and crystalline oxides' values were calculated beforehand in the DFT code, with the same PAW files. A threshold shift is the vacuum step of a blank, which is the same stack with a layer of HfO₂, less this stack's. The blank's layer has as many cations as this one. What HSE06 adds to the blank is taken from a blank with eight. No cell was tested for whether bonds still join the silica to the hafnia.", "check_against_measurements": "At this dose the method failed its check. With La, Al and Y, mean shifts from the blank were 0.165 V off, where predicting no shift gives 0.166, though the three came out in the measured order. From the stack with no layer, which wasn't the check's zero, they were 0.05 V off. The measured values were interpolated or scaled from other doses, and the other elements and quantities are unchecked at this one. No measured shift was compared for Ge. Measured with Sr alone, in other stacks: the most negative of five caps of unknown dose (Kirsch et al., Applied Physics Letters, 2008), whose shifts were 0.25 to 0.6 V in size (Sivasubramani et al., VLSI Symposium 2007).", "limits": "There is no silicon channel, gate metal or fixed charge, and the layer was put at the interface by hand. The potentials have no explicit long-range electrostatics. PET-MAD's energies favour large dipoles more than r²SCAN's do, so it probably exaggerates differences between layers. The slab's free faces can set its gap. The melt's height is fixed by an assumed volume for each oxide, which the added thickness mostly repeats.", "note": "This is one small glass. Its step scatters from glass to glass by 0.6 to 1.2 V, depending on the layer, so only the mean of many is a prediction. A state's shares are as the DFT code divides it among the atoms, and another division would give other shares.", "zero_of_the_shifts": "The blank only adds HfO₂ to HfO₂, which should shift nothing, yet its vacuum step lies 0.21 ± 0.05 V from that of the stack with no layer, for an unknown cause. So the zero of these shifts is unsure by about that much, and those from the blank were mostly more negative than the measured ones.", "threshold_shift_of_all_cells_V": {"mean": -0.44, "standard_error": 0.072, "cells": 128, "mean_from_the_stack_with_no_layer": -0.226}, "r2SCAN": {"vacuum_step_hafnia_less_silica_eV": -0.845, "slab_gap_eV": 4.214, "highest_filled_state_shares": {"O": 0.93, "Si": 0.0, "Hf": 0.06, "Sr": 0.01, "Ge": 0.0}, "lowest_empty_state_shares": {"O": 0.55, "Si": 0.04, "Hf": 0.33, "Sr": 0.02, "Ge": 0.06}, "threshold_shift_V": -0.768, "largest_force_left_eV_per_angstrom": 0.075, "dopants": {"Ge": {"effective_coordination_number": 3.96, "oxygen_bond_angstrom": 1.753, "share_of_its_oxygens_on_Si": 0.14, "share_of_its_oxygens_on_Hf": 0.57}, "Sr": {"effective_coordination_number": 4.92, "oxygen_bond_angstrom": 2.52, "share_of_its_oxygens_on_Si": 0.1, "share_of_its_oxygens_on_Hf": 0.7}}, "Si_O_Si_bridges": 47, "oxygens_on_one_Si": 2, "O_O_bonds": 0}, "structure_from_the_learned_potentials": {"cell_angstrom": [10.5, 10.5, 28.0], "elements": "O O O O O O Si O O O O Si O Si O O O O O O Si Si O O O Si O O Si Si O O Si O O O Si Si O O O Si O Si O Si O O O O O Si Si Si O O Si Si O Si O Si O Si O O O Si O O O Si O Hf Hf O O Hf O Hf Hf O O Hf O O Hf O O O O O Hf Hf Hf O O O O O O Hf O Hf O O O Hf O Hf O Hf Hf Hf O O Hf O O O O O O Hf O O O O O O O O Hf O O O Hf Hf O O Hf Hf O O Sr Sr O Ge O O O Ge O O", "tags": "0111001010010010101010111001010000101100101101000110011100100100110111011222112211222222211111112221222212221112211111212111122211211221212221111111111111", "positions_angstrom": [[5.513, 0.102, 5.615], [9.731, 0.649, 9.955], [0.015, 6.42, 12.275], [6.269, 6.978, 10.331], [1.048, 9.253, 6.378], [4.401, 6.578, 8.503], [4.369, 3.414, 9.747], [0.268, 1.223, 5.574], [5.592, 0.787, 12.553], [9.171, 1.807, 7.56], [7.974, 6.078, 5.446], [4.355, 1.8, 12.272], [6.774, 4.021, 6.424], [9.333, 6.546, 8.187], [8.127, 0.1, 11.994], [2.059, 8.61, 8.692], [9.782, 8.758, 11.153], [5.366, 3.629, 8.506], [9.403, 6.566, 9.808], [2.837, 3.448, 9.065], [5.154, 7.665, 9.405], [8.251, 4.642, 6.224], [4.987, 4.495, 10.824], [8.085, 6.942, 12.161], [4.507, 3.268, 12.977], [6.03, 10.327, 8.629], [4.247, 4.987, 6.461], [6.379, 0.076, 10.158], [10.263, 1.562, 8.712], [2.52, 8.509, 10.232], [8.074, 7.434, 7.633], [4.642, 2.486, 6.207], [9.298, 1.867, 5.94], [9.106, 3.44, 5.502], [8.881, 9.564, 14.738], [2.879, 0.58, 6.114], [6.556, 10.281, 11.737], [1.56, 5.985, 11.96], [4.71, 0.629, 8.088], [7.489, 8.835, 5.519], [0.254, 0.43, 12.413], [4.408, 0.924, 6.498], [2.032, 7.16, 10.945], [1.767, 0.695, 11.78], [7.22, 0.104, 7.575], [5.549, 4.409, 12.365], [5.75, 8.758, 8.392], [9.016, 5.047, 7.614], [2.831, 7.26, 6.558], [1.636, 2.017, 10.917], [2.04, 9.856, 10.956], [1.318, 0.357, 6.494], [1.547, 7.996, 7.285], [1.529, 3.365, 10.051], [2.398, 5.87, 13.33], [1.51, 4.616, 11.068], [7.268, 7.373, 6.199], [4.265, 6.544, 6.881], [6.222, 8.76, 12.205], [5.257, 3.793, 6.893], [1.049, 0.831, 8.031], [6.507, 7.182, 11.922], [5.643, 7.14, 6.239], [7.098, 10.354, 5.964], [4.371, 2.046, 10.65], [4.127, 8.476, 10.353], [0.276, 7.023, 7.567], [9.582, 10.348, 11.36], [1.665, 7.899, 15.406], [0.189, 3.075, 9.199], [8.124, 0.929, 5.302], [9.447, 7.172, 11.314], [1.381, 5.469, 16.412], [0.394, 1.944, 22.268], [0.395, 7.199, 22.266], [5.647, 3.097, 22.689], [7.601, 1.296, 14.328], [5.61, 3.781, 17.234], [9.148, 8.348, 22.69], [9.146, 9.784, 21.162], [2.253, 8.764, 17.141], [3.001, 1.022, 12.778], [2.14, 8.346, 22.692], [7.394, 7.2, 22.271], [7.394, 0.694, 20.681], [3.894, 0.694, 20.679], [2.145, 4.533, 21.169], [5.645, 8.348, 22.698], [9.145, 5.906, 22.639], [5.467, 4.796, 19.017], [5.922, 9.132, 14.997], [2.335, 4.731, 19.051], [5.653, 8.773, 17.04], [2.744, 6.264, 15.302], [7.543, 0.682, 18.538], [9.012, 4.778, 19.085], [7.398, 3.421, 20.874], [3.895, 5.946, 20.684], [0.398, 5.937, 20.686], [9.569, 7.0, 18.045], [0.396, 3.411, 20.877], [3.894, 7.196, 22.27], [5.642, 0.656, 22.636], [2.144, 9.781, 21.161], [5.665, 10.238, 18.943], [0.395, 8.661, 20.868], [2.147, 5.904, 22.64], [5.646, 4.537, 21.165], [3.831, 10.018, 17.035], [3.716, 0.779, 18.58], [6.988, 10.498, 16.78], [5.644, 9.785, 21.166], [9.148, 4.535, 21.168], [7.574, 6.45, 18.464], [7.354, 5.031, 17.081], [0.249, 3.823, 17.695], [2.204, 3.421, 17.084], [2.144, 9.895, 19.043], [2.143, 3.093, 22.697], [5.928, 3.41, 15.322], [3.895, 3.419, 20.88], [3.876, 4.917, 16.757], [1.898, 1.828, 18.418], [3.915, 6.174, 18.534], [5.657, 6.03, 12.745], [9.144, 0.654, 22.634], [3.896, 8.668, 20.881], [0.394, 0.687, 20.682], [4.192, 2.414, 17.589], [9.111, 10.008, 19.096], [7.394, 5.947, 20.686], [7.077, 2.584, 18.096], [0.353, 0.511, 18.508], [9.145, 3.096, 22.694], [5.643, 5.906, 22.639], [1.708, 2.527, 15.532], [7.395, 1.95, 22.264], [0.507, 5.714, 18.517], [7.394, 8.668, 20.88], [2.143, 0.652, 22.633], [3.894, 1.946, 22.265], [8.822, 3.539, 17.363], [7.391, 7.795, 16.972], [3.974, 7.453, 16.6], [9.595, 7.597, 15.7], [10.334, 1.141, 14.985], [2.072, 7.229, 18.444], [7.321, 3.026, 14.405], [9.341, 1.553, 17.587], [0.633, 9.945, 16.856], [8.805, 3.428, 15.288], [7.308, 10.182, 15.034], [5.579, 7.373, 18.666], [7.022, 3.781, 12.796]]}, "structure_after_r2SCAN": {"cell_angstrom": [10.5, 10.5, 28.0], "elements": "O O O O O O Si O O O O Si O Si O O O O O O Si Si O O O Si O O Si Si O O Si O O O Si Si O O O Si O Si O Si O O O O O Si Si Si O O Si Si O Si O Si O Si O O O Si O O O Si O Hf Hf O O Hf O Hf Hf O O Hf O O Hf O O O O O Hf Hf Hf O O O O O O Hf O Hf O O O Hf O Hf O Hf Hf Hf O O Hf O O O O O O Hf O O O O O O O O Hf O O O Hf Hf O O Hf Hf O O Sr Sr O Ge O O O Ge O O", "tags": "0111001010010010101010111001010000101100101101000110011100100100110111011222112211222222211111112221222212221112211111212111122211211221212221111111111111", "positions_angstrom": [[5.513, 0.102, 5.615], [9.727, 0.652, 9.946], [-0.035, 6.423, 12.247], [6.289, 7.006, 10.313], [1.048, 9.253, 6.378], [4.401, 6.578, 8.503], [4.352, 3.442, 9.733], [0.268, 1.223, 5.574], [5.604, 0.857, 12.527], [9.171, 1.807, 7.56], [7.974, 6.078, 5.446], [4.349, 1.848, 12.256], [6.774, 4.021, 6.424], [9.333, 6.546, 8.187], [8.124, 0.172, 11.986], [2.059, 8.61, 8.692], [9.74, 8.778, 11.156], [5.366, 3.629, 8.506], [9.369, 6.578, 9.804], [2.837, 3.448, 9.065], [5.149, 7.669, 9.402], [8.251, 4.642, 6.224], [4.865, 4.594, 10.779], [8.048, 6.977, 12.176], [4.444, 3.335, 12.924], [6.03, 10.327, 8.629], [4.247, 4.987, 6.461], [6.387, 0.108, 10.144], [10.263, 1.562, 8.712], [2.512, 8.526, 10.23], [8.074, 7.434, 7.633], [4.642, 2.486, 6.207], [9.298, 1.867, 5.94], [9.106, 3.44, 5.502], [8.682, 9.814, 14.683], [2.879, 0.58, 6.114], [6.559, 10.339, 11.724], [1.513, 6.016, 11.923], [4.71, 0.629, 8.088], [7.489, 8.835, 5.519], [0.25, 0.442, 12.404], [4.408, 0.924, 6.498], [1.966, 7.182, 10.895], [1.769, 0.71, 11.785], [7.22, 0.104, 7.575], [5.441, 4.513, 12.309], [5.75, 8.758, 8.392], [9.016, 5.047, 7.614], [2.831, 7.26, 6.558], [1.628, 2.033, 10.923], [2.045, 9.877, 10.95], [1.318, 0.357, 6.494], [1.547, 7.996, 7.285], [1.525, 3.372, 10.049], [2.353, 5.992, 13.287], [1.491, 4.635, 11.052], [7.268, 7.373, 6.199], [4.265, 6.544, 6.881], [6.22, 8.818, 12.178], [5.257, 3.793, 6.893], [1.049, 0.831, 8.031], [6.474, 7.24, 11.907], [5.643, 7.14, 6.239], [7.098, 10.354, 5.964], [4.391, 2.083, 10.635], [4.117, 8.46, 10.361], [0.276, 7.023, 7.567], [9.573, 10.373, 11.364], [1.423, 8.226, 15.263], [0.191, 3.075, 9.189], [8.124, 0.929, 5.302], [9.401, 7.192, 11.306], [1.138, 5.812, 16.291], [0.141, 2.348, 22.14], [0.142, 7.603, 22.138], [5.394, 3.501, 22.562], [7.514, 1.584, 14.289], [5.375, 4.148, 17.099], [8.895, 8.753, 22.563], [8.892, 10.188, 21.034], [1.993, 9.141, 16.992], [3.012, 1.046, 12.764], [1.886, 8.751, 22.564], [7.141, 7.604, 22.143], [7.141, 1.099, 20.554], [3.641, 1.099, 20.552], [1.892, 4.937, 21.042], [5.392, 8.752, 22.571], [8.892, 6.31, 22.512], [5.235, 5.184, 18.874], [5.681, 9.504, 14.885], [2.1, 5.124, 18.921], [5.397, 9.14, 16.936], [2.531, 6.6, 15.226], [7.3, 1.074, 18.426], [8.759, 5.171, 18.958], [7.145, 3.825, 20.747], [3.642, 6.35, 20.556], [0.145, 6.342, 20.559], [9.326, 7.353, 17.863], [0.143, 3.816, 20.749], [3.641, 7.601, 22.143], [5.389, 1.061, 22.508], [1.89, 10.186, 21.033], [5.411, 10.624, 18.815], [0.141, 9.066, 20.74], [1.894, 6.309, 22.513], [5.393, 4.942, 21.037], [3.573, 10.389, 16.903], [3.469, 1.146, 18.449], [6.77, 10.835, 16.687], [5.391, 10.189, 21.039], [8.895, 4.939, 21.04], [7.317, 6.811, 18.325], [7.122, 5.398, 16.935], [0.013, 4.191, 17.594], [1.964, 3.773, 16.968], [1.894, 10.262, 18.909], [1.89, 3.498, 22.57], [5.786, 3.718, 15.205], [3.642, 3.824, 20.752], [3.654, 5.29, 16.621], [1.655, 2.202, 18.31], [3.671, 6.559, 18.423], [5.557, 6.131, 12.703], [8.89, 1.058, 22.507], [3.642, 9.072, 20.754], [0.141, 1.092, 20.555], [3.955, 2.788, 17.474], [8.868, 10.394, 18.972], [7.14, 6.351, 20.559], [6.833, 2.966, 17.977], [0.11, 0.883, 18.385], [8.892, 3.5, 22.567], [5.39, 6.31, 22.511], [1.486, 2.833, 15.44], [7.142, 2.355, 22.136], [0.262, 6.09, 18.393], [7.141, 9.073, 20.752], [1.89, 1.056, 22.505], [3.64, 2.351, 22.138], [8.594, 3.911, 17.252], [7.117, 8.127, 16.82], [3.729, 7.827, 16.496], [9.325, 7.766, 15.493], [10.136, 1.428, 14.879], [1.813, 7.603, 18.299], [7.198, 3.302, 14.329], [9.097, 1.936, 17.487], [0.417, 10.36, 16.713], [8.656, 3.795, 15.182], [7.128, 10.468, 14.968], [5.329, 7.765, 18.562], [6.934, 3.925, 12.671]]}, "run_times": ["melt and quench of 2 cells with the learned potential PET-MAD, 64 runs (154 atoms): 1,842 to 5,367 s each on 4 vCPUs (AMD EPYC, Intel Xeon).", "r²SCAN relaxation, 128 runs (154 atoms): 109 to 813 s each on 16 vCPUs (AMD EPYC, Intel Xeon).", "HSE06 single point, 4 runs (154 atoms): 447 to 645 s each on 16 vCPUs (AMD EPYC)."]}